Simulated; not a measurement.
{"formula": "Ge2ON2", "space_group": "Cc", "property": "effective masses", "method": {"name": "r²SCAN without spin–orbit coupling or phonons, as the bare bands' conductivity masses, averaged over each edge's carriers at 300 K", "program": "The DFT code and BoltzTraP2 26.3.1", "known_error": "In our tests against HSE06 with spin–orbit coupling, r²SCAN's mean masses were 8% off for the electrons of 12 semiconductors and 13% off for the holes of nine, which were mostly too light."}, "notes": ["A carrier's mass is the harmonic mean over directions.", "The distance to the next band is the least at one k-point, among the states within 0.1 eV of the edge.", "Coordinates of k are in the reciprocal axes of the conventional cell.", "The remaining notes are on the crystal's structure and ground state.", "The gap in r²SCAN is typically 20 to 30% too narrow, by our tests."], "caution": "The crystal's structure or ground state is in some doubt; see the notes after the results.", "structure": {"cell": {"a": 9.84, "b": 5.405, "c": 5.899, "beta": 122.33}, "sites": [["Ge", "4a", 0, 0.0728, 0], ["Ge", "4a", 0.1722, 0.4167, 0.491], ["O", "4a", 0.1697, 0.1238, 0.6235], ["N", "4a", 0.0807, 0.3833, 0.1259], ["N", "4a", 0.3807, 0.4798, 0.1396]], "relaxed_in": "r²SCAN", "starting_structure": "a calculated one from the Alexandria database"}, "values": {"electron_mass_mₑ": 0.33, "electron_masses_by_direction_mₑ": {"at 10° from c": 0.28, "along b": 0.34, "at 10° from the normal to the bc plane": 0.39}, "electron_density_of_states_mass_mₑ": 0.33, "effective_density_of_conduction_states_at_300_K_per_cm3": 4.7e+18, "conduction_bottom_at": "Γ", "distance_to_the_next_conduction_band_eV": 2.09, "hole_mass_mₑ": 2.0, "hole_masses_by_direction_mₑ": {"along b": 1.8, "at 15° from the normal to the bc plane": 1.9, "at 15° from c": 2.5}, "hole_density_of_states_mass_mₑ": 3.3, "effective_density_of_valence_states_at_300_K_per_cm3": 1.5e+20, "valence_top_at": "zone-boundary point k = (0.5, 0.5, 0)", "distance_to_the_next_valence_band_eV": 0.29}, "ground_state": {"method": "r²SCAN", "program": "dft", "energy_above_hull_meV_per_atom": 36, "magnetic_order": "none"}, "notes_on_the_results": {"notes": ["The remaining notes are on the crystal's structure and ground state.", "Another structure of this formula, a measured one (COD 1001224) in space group Cmc2_1, lies 31 meV per atom below the crystal."]}, "run_times": {"this_property": ["r²SCAN single point with band energies (10 atoms, 72 k-points, bands at 114 k-points): 25 s on 4 vCPUs (AMD EPYC).", "r²SCAN single point with band energies, 4 runs (10 atoms, 72 k-points): from 9 s (bands at 320 k-points) to 15 s (bands at 300 k-points) on 16 vCPUs, summing to 46 s.", "BoltzTraP2, band interpolation and Boltzmann transport (10 atoms, 3 bands, 638 irreducible k-points): 8 s on 4 vCPUs (Intel Xeon).", "Together these used 14 vCPU-minutes."]}}